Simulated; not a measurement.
{"formula": "ScPdSb", "space_group": "F-43m", "property": "Seebeck coefficient against doping and temperature", "of": {"carriers": "holes"}, "method": {"name": "Boltzmann equation at a constant relaxation time, on r²SCAN's bands with spin–orbit coupling", "program": "The DFT code and BoltzTraP2 26.3.1", "known_error": "In our tests on 18 doped crystals with gaps under 1 eV in r²SCAN, it missed 76 measured coefficients by 24 μV/K in the median, and nine in ten by under 100."}, "notes": ["BoltzTraP2 interpolated the bands from 156 k-points that symmetry leaves distinct, and misses further points near the edges by about 1 meV.", "In an intermetallic compound of a transition metal, HSE06 can make the gap far too wide.", "The undoped values hang on the gap, and the coefficient above all on the assumption that electrons and holes have the same relaxation time.", "Each mass is that of one parabolic band with as many holes and the same conductivity or Seebeck coefficient. Those are of the holes alone, and count the undoped crystal's own among them.", "While one sign of carrier conducts, the coefficient depends on how the relaxation time changes with energy, and not on its length. The second set of values has scattering in proportion to the density of states, which in doped crystals missed measurements by more, nearly always falling short, and sometimes had the wrong sign.", "Doping only moves the Fermi level in the static crystal's bands, which is crude at 10²¹ per cm³. Phonon drag and polarons are left out, and whether the crystal can be so doped or so heated isn't calculated."], "caution": "Some of these results are doubtful; see the notes after them.", "values": {"net_doping_per_cm3": [1e+18, 1e+19, 1e+20, 1e+21], "seebeck_coefficient_microvolt_per_K": {"300 K": [418, 252, 100, 32], "600 K": [81, 202, 172, 61], "900 K": [44, 77, 188, 88]}, "seebeck_coefficient_with_scattering_by_density_of_states_microvolt_per_K": {"300 K": [379, 196, 59, 15], "600 K": [240, 237, 116, 29], "900 K": [173, 177, 149, 43]}, "conductivity_over_relaxation_time_1e18_per_ohm_m_s": {"300 K": [0.077, 0.72, 6.6, 56], "600 K": [0.81, 1.1, 6.4, 56], "900 K": [3.4, 3.5, 7.0, 54]}, "undoped_seebeck_coefficient_microvolt_per_K": {"300 K": 148, "600 K": 61, "900 K": 40}, "undoped_seebeck_coefficient_with_scattering_by_density_of_states_microvolt_per_K": {"300 K": 446, "600 K": 238, "900 K": 173}, "undoped_conductivity_over_relaxation_time_1e18_per_ohm_m_s": {"300 K": 0.021, "600 K": 0.79, "900 K": 3.3}, "undoped_carriers_of_each_sign_per_cm3": {"300 K": 1.9e+17, "600 K": 7.7e+18, "900 K": 3.4e+19}, "fermi_level_below_the_valence_band_top_eV": {"300 K": [-0.07, 0.0, 0.1, 0.39], "600 K": [-0.08, -0.05, 0.08, 0.39], "900 K": [-0.06, -0.05, 0.04, 0.37]}, "conductivity_mass_in_electron_masses": {"300 K": [0.39, 0.39, 0.43, 0.5], "600 K": [0.42, 0.43, 0.44, 0.51], "900 K": [0.45, 0.45, 0.46, 0.52]}, "seebeck_mass_in_electron_masses": {"300 K": [0.69, 0.69, 0.77, 1.1], "600 K": [0.77, 0.78, 0.83, 1.0], "900 K": [0.86, 0.86, 0.88, 1.0]}, "highest_power_factor_over_relaxation_time_1e10_W_per_m_K2_s": {"300 K": 6.5, "600 K": 22, "900 K": 43}, "doping_at_that_power_factor_per_cm3": {"300 K": 1e+20, "600 K": 4e+20, "900 K": 7e+20}, "seebeck_coefficient_at_that_power_factor_microvolt_per_K": {"300 K": 98, "600 K": 93, "900 K": 106}, "with_a_coefficient_of_at_least_100_microvolt_per_K": {"highest_power_factor_over_relaxation_time_1e10_W_per_m_K2_s": {"300 K": 6.5, "600 K": 22}, "doping_at_that_power_factor_per_cm3": {"300 K": 9e+19, "600 K": 4e+20}, "seebeck_coefficient_at_that_power_factor_microvolt_per_K": {"300 K": 104, "600 K": 102}}, "gap_of_these_bands_eV": 0.27}, "structure": {"cell": {"a": 6.342}, "sites": [["Sc", "4a", 0, 0, 0], ["Pd", "4c", 0.25, 0.25, 0.25], ["Sb", "4b", 0.5, 0.5, 0.5]], "relaxed_in": "r²SCAN", "starting_structure": "a calculated one from the Materials Project"}, "ground_state": {"method": "r²SCAN", "program": "dft", "energy_above_hull_meV_per_atom": 0, "magnetic_order": "none"}, "notes_on_the_results": {"notes": ["The undoped crystal's own electrons and holes change the coefficient by 10 μV/K or more up to 10¹⁸ per cm³ at 300 K, up to 10¹⁹ at 600 K and up to 10²⁰ at 900 K, and the second set's often at heavier doping and lower temperature too. Those values hang on the gap, and on giving electrons and holes the same relaxation time. HSE06 gives these bands a gap of 0.40 eV.", "The bands have a gap of 0.27 eV, against a gap of 0.33 eV without spin–orbit coupling.", "Within 0.3 eV of their top, the valence bands have maxima at Γ (one valley, shared by 2 bands) and at Γ (one valley, 0.21 eV lower).", "The highest power factor is sought among the dopings of 10¹⁷ to 10²¹ per cm³ that give the coefficient the carriers' own sign, and leave the Fermi level within 0.5 eV of the gap. At 300 and 600 K its coefficient is under 100 μV/K in size, so the carriers' own conduction of heat would leave a poor thermoelectric.", "The remaining notes are on the crystal's structure and ground state.", "Without spin–orbit coupling, a narrow gap in r²SCAN of a compound of Sb, Te, Hg or Tl can be too wide as well as too narrow."]}, "run_times": {"this_property": ["r²SCAN+SOC single point with band energies, 4 runs (3 atoms, 7×7×7 k-mesh): from 11 s (bands at 5 k-points) to 23 s (bands at 85 k-points) on 4 vCPUs (Intel Xeon), summing to 76 s.", "BoltzTraP2, band interpolation and Boltzmann transport (3 atoms, 12 bands, 156 irreducible k-points): 21 s on 4 vCPUs (AMD EPYC).", "BoltzTraP2, band interpolation and search for valleys (3 atoms, 12 bands, 156 irreducible k-points): 26 s on 4 vCPUs (AMD EPYC).", "Together these used 8.2 vCPU-minutes."]}}